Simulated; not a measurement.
{"formula": "Tl2Sr2US6", "space_group": "C2/m", "property": "electric field gradients and quadrupole couplings", "method": {"name": "r²SCAN+rVV10", "program": "dft", "known_error": "In our tests on 74 crystals, 83 quadrupole couplings of various elements lay typically 10% from the measured ones, and within 25% four times in five, though small ones can be far off."}, "notes": ["The gradients are for atoms at rest. Vzz is the tensor's principal value of largest size. A coupling is the size of eQVzz/h, for the isotope's tabulated quadrupole moment Q (Stone, IAEA, INDC(NDS)-0833, 2021). A site's number counts its element's sites in the structure's order. The gradients are calculated with harder PAW data than usual, which can change the gradients at elements other than U by about a tenth.", "Spin–orbit coupling is left out, which can move the gradients at and beside Tl and U. In our tests it moved some heavy elements' by next to nothing, and Bi's in Bi₂Se₃ by over half.", "The remaining notes are on the crystal's structure and ground state.", "The gap in r²SCAN+rVV10 is typically 20 to 30% too narrow, by our tests.", "With spin–orbit coupling a gap in r²SCAN+rVV10 is usually too narrow, so it needn't be nearer the real one than the gap without."], "caution": "Some of these results are doubtful; see the notes after them.", "values": {"sites": {"Tl": {"Vzz_1e21_V_per_m2": -5.29, "asymmetry": 0.22}, "Sr": {"Vzz_1e21_V_per_m2": 3.29, "asymmetry": 0.16, "isotope": "87Sr", "quadrupole_coupling_size_MHz": 24.3, "highest_NQR_line_MHz": 4.03}, "U": {"Vzz_1e21_V_per_m2": 4.59, "asymmetry": 0.59, "Vzz_axis": "at 45° to its shortest bond (to S)"}, "S1": {"Vzz_1e21_V_per_m2": -1.65, "asymmetry": 0.65, "isotope": "33S", "quadrupole_coupling_size_MHz": 2.77, "highest_NQR_line_MHz": 1.48}, "S2": {"Vzz_1e21_V_per_m2": -2.17, "asymmetry": 0.86, "isotope": "33S", "quadrupole_coupling_size_MHz": 3.65, "highest_NQR_line_MHz": 2.03}}}, "structure": {"cell": {"a": 7.302, "b": 12.4, "c": 7.571, "beta": 108.97}, "sites": [["Tl", "4g", 0, 0.1719, 0], ["Sr", "4h", 0, 0.3353, 0.5], ["U", "2c", 0, 0, 0.5], ["S", "4i", 0.2147, 0, 0.2876], ["S", "8j", 0.2143, 0.1463, 0.7032]], "relaxed_in": "r²SCAN+rVV10", "starting_structure": "a calculated one from the Alexandria database"}, "ground_state": {"method": "r²SCAN+rVV10", "program": "dft", "energy_above_hull_meV_per_atom": 61, "magnetic_order": "none"}, "notes_on_the_results": {"notes": ["Where the asymmetry is near 1, Vzz's sign and axis say little."]}, "run_times": {"this_property": ["r²SCAN+rVV10 single point with electric field gradients (11 atoms, 135 k-points, 800 eV cutoff): 49 s on 16 vCPUs (Intel Xeon)."]}}